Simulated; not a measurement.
{"material": "amorphous SiO₂/largely crystalline HfO₂ with an oxide layer of 75% W and 25% Ce", "family": "dipole layers between amorphous silica and largely crystalline hafnia", "design": {"dopant": "W", "codopant": "Ce", "share": 25}, "added_cations_1e14_per_cm2": {"Ce": 1.81, "W": 5.44}, "method": "Learned potentials made this structure. NEP89 quenched the two films, and PET-MAD relaxed them, and then, with every mass set to 25 u, melted the middle of the stack at 5000 K, held it at 3200 K for 4.5 ps, cooled it to 1400 K in 9 ps and then to 100 K, and relaxed it. r²SCAN at 500 eV (PAW, Γ point, dipole correction) then relaxed it for up to 12 steps, towards 0.12 eV/Å. Atoms tagged 0 stayed where the potentials put them, and those tagged 2 moved as one body. The undoped stacks' and crystalline oxides' values were calculated beforehand in the DFT code, with the same PAW files. A threshold shift is the vacuum step of a blank, which is the same stack with a layer of HfO₂, less this stack's.", "check_against_measurements": "This method missed its check: for six elements, differences between mean shifts were 0.32 V off, where 0.25 was allowed and predicting no change gives 0.44. That supports a large change's direction, and not its size. The other quantities are unchecked. No measured shift was compared for Ce. No measured shift was compared for W.", "limits": "There is no silicon channel, gate metal or fixed charge, and the layer was put at the interface by hand. The potentials have no explicit long-range electrostatics. PET-MAD's energies favour large dipoles more than r²SCAN's do, so it probably exaggerates differences between layers. The slab's free faces can set its gap. The melt's height is fixed by an assumed volume for each oxide, which the added thickness mostly repeats.", "note": "This is one small glass. Its step scatters from glass to glass by 0.6 to 1.2 V, depending on the layer, so only the mean of many is a prediction. A state's shares are as the DFT code divides it among the atoms, and another division would give other shares.", "zero_of_the_shifts": "The blank only adds HfO₂ to HfO₂, which should shift nothing, yet its vacuum step lies 0.26 ± 0.05 V from that of the stack with no layer, for an unknown cause. So the zero of these shifts is unsure by about that much, and those from the blank were mostly more negative than the measured ones.", "threshold_shift_of_all_cells_V": {"mean": -0.38, "standard_error": 0.066, "cells": 123, "mean_from_the_stack_with_no_layer": -0.108}, "r2SCAN": {"vacuum_step_hafnia_less_silica_eV": -0.516, "slab_gap_eV": 0.797, "highest_filled_state_shares": {"Si": 0.0, "O": 0.95, "Hf": 0.05, "W": 0.0, "Ce": 0.0}, "lowest_empty_state_shares": {"Si": 0.0, "O": 0.03, "Hf": 0.0, "W": 0.0, "Ce": 0.97}, "threshold_shift_V": -0.335, "largest_force_left_eV_per_angstrom": 0.097, "dopants": {"Ce": {"effective_coordination_number": 5.33, "oxygen_bond_angstrom": 2.24, "share_of_its_oxygens_on_Si": 0.0, "share_of_its_oxygens_on_Hf": 0.55}, "W": {"effective_coordination_number": 4.45, "oxygen_bond_angstrom": 1.832, "share_of_its_oxygens_on_Si": 0.07, "share_of_its_oxygens_on_Hf": 0.52}}, "Si_O_Si_bridges": 47, "oxygens_on_one_Si": 2, "O_O_bonds": 0}, "structure_from_the_learned_potentials": {"cell_angstrom": [10.5, 10.5, 31.0], "elements": "Si O Si O O O O O O Si O O O O Si Si O Si O Si O O O O Si O Si Si O O Si O O Si Si Si O O O Si O Si O O O Si Si Si Si O O O O O O O O O O O Si Si O O Si O O Si O O O O O O O Hf Hf O O Hf O O O Hf O O Hf O Hf O O Hf O Hf O O Hf Hf O O Hf O O Hf O O O O Hf Hf Hf O O O O O Hf O Hf O O O O O O O O Hf Hf O O O Hf Hf Hf O O O O O O Hf Hf O O O W O O W O O O O Ce W Ce W O W O O O O O O O O O W O O O O", "tags": "000101000011010100011110011110011111011001010010000110010001110111100011112121111121212121212111112212112121222211122122222112111221221212221222111111111111111111111111111111", "positions_angstrom": [[9.522, 5.212, 6.709], [1.116, 10.161, 7.919], [8.882, 2.516, 6.702], [1.532, 10.036, 11.992], [2.77, 6.05, 5.876], [8.153, 3.262, 12.561], [8.828, 3.955, 5.925], [6.67, 3.954, 9.275], [2.35, 8.626, 5.994], [1.227, 9.735, 6.329], [0.257, 7.816, 12.715], [9.73, 5.4, 12.697], [7.623, 1.512, 6.435], [4.491, 8.362, 10.268], [9.323, 7.994, 6.648], [3.357, 4.45, 9.449], [2.025, 3.406, 5.614], [4.542, 7.228, 9.159], [2.175, 1.933, 7.664], [2.802, 0.404, 11.422], [8.326, 1.19, 10.946], [0.792, 1.84, 9.846], [2.5, 1.937, 11.884], [5.944, 7.46, 8.34], [6.15, 8.318, 6.961], [4.134, 10.213, 12.016], [9.507, 6.91, 12.211], [10.226, 8.087, 9.695], [2.839, 0.342, 9.794], [8.635, 5.38, 8.076], [1.447, 2.0, 6.207], [7.315, 9.363, 11.092], [6.027, 2.26, 11.202], [7.074, 8.612, 12.547], [9.412, 4.023, 11.953], [1.414, 2.815, 11.008], [1.71, 0.561, 5.486], [4.215, 3.114, 9.667], [5.573, 8.018, 12.597], [3.375, 7.465, 6.444], [9.518, 6.581, 5.866], [7.356, 1.941, 12.063], [7.717, 8.217, 6.541], [4.234, 5.769, 9.825], [3.365, 7.484, 8.07], [2.111, 4.739, 6.59], [1.479, 8.406, 11.849], [8.258, 4.146, 9.051], [6.875, 0.624, 7.601], [3.033, 4.495, 7.885], [9.944, 7.774, 8.154], [6.932, 1.22, 13.402], [0.268, 3.117, 12.117], [5.924, 9.937, 7.053], [8.842, 2.826, 8.3], [9.739, 9.574, 10.131], [4.935, 7.755, 5.989], [0.576, 4.932, 7.088], [10.242, 9.147, 5.96], [1.254, 8.018, 10.266], [8.298, 10.289, 10.123], [5.746, 2.686, 9.681], [5.98, 1.523, 8.593], [9.411, 7.008, 10.589], [4.294, 8.59, 11.843], [9.11, 4.281, 10.399], [8.099, 7.401, 12.77], [1.67, 0.915, 8.817], [10.326, 1.927, 6.33], [8.086, 10.448, 8.446], [2.043, 4.184, 10.392], [2.927, 7.861, 12.316], [8.448, 6.278, 21.855], [3.326, 1.316, 17.291], [1.405, 4.676, 25.509], [9.58, 4.723, 16.967], [8.411, 6.121, 23.979], [8.9, 3.626, 21.509], [2.009, 10.353, 19.072], [10.147, 2.002, 21.387], [5.5, 6.804, 19.312], [1.363, 6.158, 21.84], [6.654, 2.285, 23.503], [10.128, 5.273, 21.221], [1.399, 2.232, 25.446], [9.016, 6.676, 17.01], [3.154, 3.528, 25.085], [2.342, 7.118, 19.344], [6.655, 3.535, 25.09], [0.695, 1.032, 16.811], [4.908, 9.926, 25.506], [5.364, 8.69, 18.672], [10.152, 7.528, 23.488], [2.962, 3.192, 21.423], [0.929, 3.64, 21.321], [8.342, 0.905, 21.813], [7.242, 1.738, 17.926], [1.792, 5.399, 18.705], [6.658, 10.255, 23.692], [8.411, 9.933, 25.503], [6.841, 3.339, 21.553], [3.158, 4.999, 23.694], [9.081, 9.182, 15.445], [6.613, 0.16, 20.896], [10.155, 10.254, 23.682], [4.797, 6.483, 21.905], [3.153, 2.278, 23.498], [6.142, 0.083, 18.892], [4.909, 0.87, 23.983], [10.158, 8.782, 25.072], [1.406, 0.866, 23.971], [10.147, 2.282, 23.492], [4.9, 3.517, 21.673], [5.568, 4.102, 14.505], [10.313, 5.318, 19.248], [8.407, 2.24, 25.455], [4.909, 6.117, 23.982], [4.898, 0.628, 21.795], [3.16, 8.78, 25.076], [6.669, 7.533, 23.497], [3.162, 7.526, 23.493], [3.16, 10.251, 23.685], [4.902, 4.678, 25.514], [1.454, 1.14, 21.899], [10.432, 1.526, 19.45], [1.408, 7.485, 25.441], [1.909, 8.981, 21.583], [2.935, 7.386, 21.216], [6.596, 6.852, 21.168], [8.418, 7.489, 25.454], [6.658, 5.006, 23.7], [9.333, 9.086, 18.421], [8.406, 0.874, 23.977], [1.408, 6.112, 23.975], [2.947, 10.46, 20.876], [4.901, 2.235, 25.459], [6.901, 2.111, 20.003], [4.914, 7.486, 25.452], [8.408, 4.683, 25.51], [10.157, 5.0, 23.689], [7.187, 9.432, 13.924], [6.664, 8.783, 25.082], [10.154, 3.529, 25.081], [1.409, 9.926, 25.496], [6.776, 8.266, 17.274], [6.774, 4.94, 20.355], [2.181, 4.554, 15.765], [6.884, 8.717, 20.528], [2.449, 5.591, 14.46], [1.43, 1.462, 18.395], [2.715, 2.906, 15.09], [5.434, 0.342, 15.541], [3.986, 9.044, 17.191], [9.399, 0.943, 14.286], [5.154, 4.702, 18.782], [6.617, 3.948, 15.832], [1.0, 1.682, 14.697], [3.84, 0.039, 16.18], [7.848, 0.127, 16.814], [7.838, 0.375, 14.92], [7.366, 2.128, 15.712], [3.353, 4.984, 17.172], [0.953, 5.648, 16.832], [2.965, 1.921, 19.953], [1.515, 3.284, 18.148], [8.544, 3.263, 17.853], [6.182, 5.332, 16.962], [3.227, 4.662, 19.985], [5.734, 2.921, 17.4], [8.564, 8.435, 17.03], [0.36, 3.673, 15.542], [8.253, 4.632, 15.411], [4.186, 8.948, 20.326], [2.586, 10.483, 14.89]]}, "structure_after_r2SCAN": {"cell_angstrom": [10.5, 10.5, 31.0], "elements": "Si O Si O O O O O O Si O O O O Si Si O Si O Si O O O O Si O Si Si O O Si O O Si Si Si O O O Si O Si O O O Si Si Si Si O O O O O O O O O O O Si Si O O Si O O Si O O O O O O O Hf Hf O O Hf O O O Hf O O Hf O Hf O O Hf O Hf O O Hf Hf O O Hf O O Hf O O O O Hf Hf Hf O O O O O Hf O Hf O O O O O O O O Hf Hf O O O Hf Hf Hf O O O O O O Hf Hf O O O W O O W O O O O Ce W Ce W O W O O O O O O O O O W O O O O", "tags": "000101000011010100011110011110011111011001010010000110010001110111100011112121111121212121212111112212112121222211122122222112111221221212221222111111111111111111111111111111", "positions_angstrom": [[9.522, 5.212, 6.709], [1.116, 10.161, 7.919], [8.882, 2.516, 6.702], [1.535, 10.06, 11.979], [2.77, 6.05, 5.876], [8.161, 3.259, 12.54], [8.828, 3.955, 5.925], [6.67, 3.954, 9.275], [2.35, 8.626, 5.994], [1.227, 9.735, 6.329], [0.238, 7.844, 12.686], [9.792, 5.396, 12.665], [7.623, 1.512, 6.435], [4.516, 8.342, 10.287], [9.323, 7.994, 6.648], [3.366, 4.448, 9.447], [2.025, 3.406, 5.614], [4.542, 7.228, 9.159], [2.175, 1.933, 7.664], [2.812, 0.412, 11.404], [8.36, 1.208, 10.89], [0.784, 1.836, 9.834], [2.497, 1.944, 11.869], [5.944, 7.46, 8.34], [6.15, 8.318, 6.961], [4.155, 10.244, 11.975], [9.519, 6.895, 12.173], [10.259, 8.093, 9.687], [2.848, 0.353, 9.78], [8.635, 5.38, 8.076], [1.447, 2.0, 6.207], [7.346, 9.361, 11.075], [6.044, 2.245, 11.196], [7.119, 8.6, 12.526], [9.424, 4.02, 11.945], [1.411, 2.818, 10.981], [1.71, 0.561, 5.486], [4.219, 3.112, 9.666], [5.586, 8.108, 12.653], [3.375, 7.465, 6.444], [9.518, 6.581, 5.866], [7.391, 1.927, 12.026], [7.717, 8.217, 6.541], [4.238, 5.768, 9.817], [3.365, 7.484, 8.07], [2.111, 4.739, 6.59], [1.486, 8.425, 11.848], [8.258, 4.146, 9.051], [6.875, 0.624, 7.601], [3.033, 4.495, 7.885], [9.944, 7.774, 8.154], [7.027, 1.117, 13.321], [0.277, 3.105, 12.097], [5.924, 9.937, 7.053], [8.842, 2.826, 8.3], [9.769, 9.58, 10.118], [4.935, 7.755, 5.989], [0.576, 4.932, 7.088], [10.242, 9.147, 5.96], [1.287, 8.038, 10.26], [8.326, 10.289, 10.11], [5.751, 2.685, 9.684], [5.98, 1.523, 8.593], [9.462, 6.988, 10.552], [4.31, 8.618, 11.854], [9.124, 4.278, 10.389], [8.056, 7.302, 12.656], [1.67, 0.915, 8.817], [10.326, 1.927, 6.33], [8.086, 10.448, 8.446], [2.039, 4.183, 10.372], [2.936, 7.905, 12.333], [8.578, 6.294, 21.587], [3.547, 1.336, 17.082], [1.516, 4.688, 25.236], [9.767, 4.721, 16.768], [8.521, 6.133, 23.706], [9.024, 3.65, 21.219], [2.167, 10.358, 18.796], [10.269, 2.018, 21.126], [5.659, 6.836, 19.077], [1.496, 6.176, 21.549], [6.764, 2.298, 23.23], [10.255, 5.292, 20.964], [1.509, 2.245, 25.173], [9.19, 6.667, 16.785], [3.265, 3.54, 24.812], [2.589, 7.146, 19.034], [6.766, 3.547, 24.817], [0.913, 1.044, 16.553], [5.019, 9.939, 25.233], [5.513, 8.719, 18.439], [10.263, 7.54, 23.215], [3.076, 3.206, 21.172], [1.049, 3.661, 21.09], [8.464, 0.938, 21.544], [7.373, 1.774, 17.745], [1.948, 5.451, 18.446], [6.769, 10.267, 23.419], [8.522, 9.945, 25.23], [6.969, 3.37, 21.327], [3.269, 5.011, 23.421], [9.379, 9.235, 15.335], [6.716, 0.19, 20.673], [10.265, 10.266, 23.409], [4.925, 6.49, 21.633], [3.264, 2.29, 23.225], [6.231, 0.13, 18.678], [5.019, 0.882, 23.71], [10.269, 8.794, 24.799], [1.517, 0.879, 23.698], [10.258, 2.294, 23.219], [5.018, 3.564, 21.377], [5.756, 4.11, 14.317], [10.477, 5.332, 18.983], [8.517, 2.252, 25.182], [5.019, 6.13, 23.709], [4.99, 0.68, 21.536], [3.27, 8.793, 24.803], [6.779, 7.546, 23.224], [3.272, 7.539, 23.22], [3.271, 10.263, 23.412], [5.013, 4.691, 25.241], [1.571, 1.15, 21.621], [10.585, 1.554, 19.173], [1.518, 7.497, 25.168], [2.034, 8.981, 21.297], [3.078, 7.39, 20.95], [6.734, 6.899, 20.938], [8.528, 7.502, 25.181], [6.768, 5.018, 23.427], [9.68, 8.975, 18.279], [8.517, 0.886, 23.704], [1.518, 6.125, 23.702], [3.064, 10.458, 20.621], [5.012, 2.248, 25.186], [7.009, 2.153, 19.78], [5.024, 7.498, 25.179], [8.518, 4.696, 25.237], [10.268, 5.012, 23.416], [7.432, 9.371, 13.897], [6.774, 8.795, 24.809], [10.264, 3.542, 24.808], [1.52, 9.939, 25.223], [7.042, 8.341, 17.181], [6.907, 4.974, 20.124], [2.37, 4.566, 15.533], [7.04, 8.763, 20.308], [2.646, 5.589, 14.213], [1.609, 1.496, 18.172], [2.9, 2.918, 14.846], [5.692, 0.317, 15.458], [4.135, 9.028, 16.952], [9.551, 1.0, 14.134], [5.305, 4.748, 18.588], [6.8, 3.988, 15.654], [1.196, 1.685, 14.484], [4.047, 0.052, 15.983], [8.138, 0.168, 16.724], [8.042, 0.375, 14.834], [7.535, 2.134, 15.558], [3.537, 4.989, 16.922], [1.133, 5.675, 16.556], [3.054, 1.948, 19.675], [1.669, 3.32, 17.856], [8.664, 3.322, 17.658], [6.349, 5.383, 16.749], [3.334, 4.676, 19.74], [5.887, 2.981, 17.186], [8.829, 8.443, 16.89], [0.559, 3.652, 15.318], [8.447, 4.631, 15.209], [4.354, 8.972, 20.118], [2.834, 10.537, 14.646]]}, "run_times": ["melt and quench of 2 cells with the learned potential PET-MAD, 64 runs (174 atoms): 2,205 to 5,605 s each on 4 vCPUs (AMD EPYC, Intel Xeon).", "r²SCAN relaxation, 128 runs (174 atoms): 479 to 16,549 s each on 16 vCPUs (AMD EPYC, Intel Xeon).", "HSE06 single point, 4 runs (174 atoms): 662 to 1,140 s each on 16 vCPUs (AMD EPYC, Intel Xeon)."]}